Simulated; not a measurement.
{"formula": "Zr3Fe4Ge2Si2", "space_group": "Immm", "property": "magnetic moments under pressure", "method": {"name": "r²SCAN, from cells of slightly less and more volume with the shape and atoms relaxed, at 0 K", "program": "dft", "known_error": "In our tests of r²SCAN on three strongly magnetic metals, the net moment's fall with pressure was within 12% of the measured one in two of them, but three times too small in YFe₂, and in 29 crystals whose d ln m/d ln V was 1 or more, another meta-GGA found no magnetic order in half, and typically differed by a factor of two in the rest."}, "notes": ["The remaining notes are on the crystal's structure and ground state.", "r²SCAN puts the magnetic metals Cr, Fe and Co too low in energy beside many of their compounds, so one that has been made can seem unstable, most of all where that element is among its competing phases.", "r²SCAN can give a metal moments that are too large, or that the real one lacks, and can choose the wrong order."], "caution": "Some of these results are doubtful; see the notes after them.", "structure": {"cell": {"a": 3.906, "b": 6.569, "c": 12.991}, "sites": [["Zr", "2a", 0, 0, 0], ["Zr", "4j", 0.5, 0, 0.3726], ["Fe", "8l", 0, 0.3136, 0.3218], ["Ge", "4h", 0, 0.1996, 0.5], ["Si", "4i", 0, 0, 0.2203]], "relaxed_in": "r²SCAN", "starting_structure": "a calculated one from the Open Quantum Materials Database"}, "values": {"log_moment_slope_with_log_volume": 1.35, "hydrostatic_bulk_modulus_GPa": 145}, "ground_state": {"method": "r²SCAN", "program": "dft", "energy_above_hull_meV_per_atom": 10, "magnetic_order": "antiferromagnetic"}, "notes_on_the_results": {"notes": ["With 2% less and more volume (steps of 0.02 in ln V), and the shape and atoms relaxed, in the same magnetic order, the pressure changes by +3.03 and −2.78 GPa, which is a bulk modulus of 145 GPa. Each 1% of volume changes a by 0.31%, b by 0.37% and c by 0.32%.", "The integral of the spin density's size, which is 0.98 μB per atom, changes by −2.76% when squeezed and by +2.63% when stretched, so d ln m/d ln V is 1.35.", "Its elastic constants didn't settle whether the structure is mechanically stable, and these results are for it with its symmetry kept.", "The remaining notes are on the crystal's structure and ground state.", "In its magnetic order, a distortion shifts atoms by up to 0.04 Å, which is averaged out in the structure that is given."]}, "run_times": {"this_property": ["r²SCAN relaxation in a fixed cell, 9 runs (22 atoms, 256 k-points, spin-polarised): from 1.7 min (2 steps) to 3.4 min (6 steps) on 16 vCPUs (AMD EPYC), summing to 23 min."]}}